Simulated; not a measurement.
{"formula": "Zr3Au2Al7", "space_group": "R-3m", "property": "plasma frequency and Fermi velocity", "method": {"name": "r²SCAN", "program": "The DFT code and BoltzTraP2 26.3.1", "known_error": "In our tests on 28 metals, its plasma frequencies missed the measured ones by 13% in the median and were mostly too high, most of all in the magnets Fe and FeSn, at 1.7 and 2.6 times the measured."}, "notes": ["BoltzTraP2 interpolated the bands from 826 irreducible k-points. The sums over the Fermi surface are at 300 K, without spin–orbit coupling. The plasma frequency is Drude's, unscreened. All electrons are taken to have one mean free path λ, which isn't calculated. Correlations that make electrons heavier are left out."], "values": {"plasma_frequency_eV": 3.28, "rms_fermi_velocity_1e5_m_per_s": 5.11, "resistivity_times_mean_free_path_1e-16_ohm_m2": 24.6, "lowest_plasma_frequency_eV": 2.88, "highest_plasma_frequency_eV": 3.46, "resistivity_times_mean_free_path_along_best_axis_1e-16_ohm_m2": 22.0, "resistivity_times_mean_free_path_along_worst_axis_1e-16_ohm_m2": 32.3}, "structure": {"cell": {"a": 5.351, "c": 25.277}, "sites": [["Zr", "3a", 0, 0, 0], ["Zr", "6c", 0, 0, 0.1429], ["Au", "6c", 0, 0, 0.3345], ["Al", "3b", 0, 0, 0.5], ["Al", "18h", 0.1634, 0.8366, 0.2484]], "relaxed_in": "r²SCAN", "starting_structure": "a calculated one from the Alexandria database"}, "ground_state": {"method": "r²SCAN", "program": "dft", "energy_above_hull_meV_per_atom": 81, "magnetic_order": "none"}, "notes_on_the_results": {"notes": ["The plasma frequency is 3.46 eV in the ab plane and 2.88 along c, with a root mean square of 3.28. On their own k-mesh, these sums have 0.27 states per eV and atom at the Fermi level.", "The resistivity times λ is 22.0 × 10⁻¹⁶ Ω m² in the ab plane and 32.3 along c, with a harmonic mean of 24.6."]}, "run_times": {"this_property": ["r²SCAN single point with band energies (12 atoms, 256 k-points, bands at 48 k-points): 23 s on 4 vCPUs (Intel Xeon).", "r²SCAN single point with band energies, 6 runs (12 atoms, 256 k-points): from 12 s to 22 s (both of those: bands at 320 k-points) on 16 vCPUs (Intel Xeon), summing to 1.8 min.", "BoltzTraP2, band interpolation and Boltzmann transport, 4 runs (12 atoms, 6 bands): from 3 s (48 irreducible k-points) to 7 s (826 irreducible k-points) on 4 vCPUs (Intel Xeon), summing to 19 s.", "Together these used 31 vCPU-minutes."]}}